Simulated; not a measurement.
{"formula": "Rb2SnSeS2", "space_group": "C2/m", "property": "orbital make-up of the electronic states", "method": {"name": "r²SCAN+rVV10, with Löwdin's projections of the states", "program": "our DFT code", "known_error": "In our tests on 61 crystals, our DFT code and VASP agreed within 0.05 eV on a centre and 1 point on a share nine times in ten, but another choice of orbitals often changes a share by 10 to 60% of itself, and typically moves a centre by 0.1 eV, or by 0.3 for an early metal's d and 0.7 for a metal's p."}, "notes": ["Our DFT code projects the states on free atoms' orbitals, made orthogonal by Löwdin's method, and our own script averages over energy, so counts and shares are approximate.", "A shell's centre is the mean energy of the middle 80% of its filled states, over all its element's atoms, and its marks are the means around their 10% and 90% points. Its count includes its share of the bonds, so a formally empty shell has one too.", "Energies are from the valence-band top, and states are counted down to −17 eV. A shell may have gaps between its marks, so its centre is a mean and needn't be a level. Weight in a distant band can pull a mark far out, and the centre too.", "The shares of the highest filled and the lowest empty state are means over any states that are degenerate with them. Those within 0.3 eV can differ, since a flatter band nearby can outweigh that state.", "The rest of the states lies in shells that aren't named, such as most elements' outer s, or in no orbital, as between the atoms. At the lowest empty state it is so large that the named shells are a poor description. Most metals' empty p shells aren't projected on, so their neighbours' counts and shares take in part of that weight.", "These states are calculated without spin–orbit coupling, which would split Rb 4p, Se 4p and Sn 5p.", "The remaining notes are on the crystal's structure and ground state.", "The gap in r²SCAN+rVV10 is typically 20 to 30% too narrow, by our tests."], "values": {"filled_shells": {"Rb 4p": {"electrons_per_atom": 6.0, "centre_eV": -10.03, "lower_mark_eV": -10.2, "upper_mark_eV": -9.8}, "Sn 5s": {"electrons_per_atom": 1.2, "centre_eV": -7.81, "lower_mark_eV": -13.2, "upper_mark_eV": -5.5}, "Sn 5p": {"electrons_per_atom": 2.0, "centre_eV": null, "lower_mark_eV": null, "upper_mark_eV": -1.9}, "Se 4p": {"electrons_per_atom": 4.9, "centre_eV": -0.84, "lower_mark_eV": -3.2, "upper_mark_eV": -0.2}, "S 3p": {"electrons_per_atom": 4.9, "centre_eV": -1.57, "lower_mark_eV": -4.3, "upper_mark_eV": -0.5}}, "shares_within_0.3_eV_of_the_valence_band_top_percent": {"Se 4p": 75, "S 3p": 21, "Sn 5p": 1, "the rest": 3}, "shares_within_0.3_eV_of_the_conduction_band_bottom_percent": {"Sn 5s": 30, "S 3p": 29, "Se 4p": 14, "Sn 5p": 4, "the rest": 24}, "shares_of_the_highest_filled_state_percent": {"Se 4p": 87, "S 3p": 11, "Sn 5p": 1, "the rest": 2}, "shares_of_the_lowest_empty_state_percent": {"Sn 5s": 19, "S 3p": 18, "Se 4p": 14, "the rest": 50}}, "structure": {"cell": {"a": 13.99, "b": 7.031, "c": 10.018, "beta": 125.85}, "sites": [["Rb", "4i", 0.0781, 0, 0.3639], ["Rb", "4i", 0.3002, 0, 0.1711], ["Sn", "4i", 0.3748, 0, 0.8071], ["Se", "4i", 0.3858, 0, 0.5705], ["S", "4g", 0, 0.2415, 0], ["S", "4i", 0.1938, 0, 0.7711]], "relaxed_in": "r²SCAN+rVV10", "starting_structure": "a calculated one, made by putting other elements into a structure from the Materials Project or the Crystallography Open Database and relaxing it with the learned potential PET-OMat"}, "ground_state": {"method": "r²SCAN+rVV10", "program": "our DFT code", "energy_above_hull_meV_per_atom": 0, "magnetic_order": "none"}, "notes_on_the_results": {"notes": ["Part of Sn 5p lies far down, among the s bands, which pull its lower mark down to −11.9 eV, and can pull its centre too, which comes out at −5.09 eV, so neither is given as a value.", "The highest energy at which Rb 4p holds most of the states is −9.77 eV, and the next band begins 3.40 eV above that."]}, "run_times": {"this_property": ["Our DFT code, r²SCAN+rVV10 single point with density of states (12 atoms, 5×5×5 k-mesh, 10×10×10 k-mesh for the density of states): 75 s on 16 vCPUs (Intel Xeon)."]}}